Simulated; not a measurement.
{"formula": "ScMnRh2", "space_group": "P4/mmm", "property": "plasma frequency and Fermi velocity", "method": {"name": "r²SCAN", "program": "The DFT code and BoltzTraP2 26.3.1", "known_error": "In our tests on 28 metals, its plasma frequencies missed the measured ones by 13% in the median and were mostly too high, most of all in the magnets Fe and FeSn, at 1.7 and 2.6 times the measured."}, "notes": ["BoltzTraP2 interpolated the bands from 312 irreducible k-points. The sums over the Fermi surface are at 300 K, without spin–orbit coupling. The plasma frequency is Drude's, unscreened. All electrons are taken to have one mean free path λ, which isn't calculated. Correlations that make electrons heavier are left out.", "These are the figures of the magnetic order that is given, and can change much with that order.", "The remaining notes are on the crystal's structure and ground state.", "A non-collinear magnetic order, of which none was calculated, may be lower.", "r²SCAN can give a metal moments that are too large, or that the real one lacks, and can choose the wrong order."], "caution": "The crystal's structure or ground state is in some doubt; see the notes after the results.", "values": {"plasma_frequency_eV": 4.93, "rms_fermi_velocity_1e5_m_per_s": 6.35, "resistivity_times_mean_free_path_1e-16_ohm_m2": 13.5, "lowest_plasma_frequency_eV": 4.85, "highest_plasma_frequency_eV": 4.97, "resistivity_times_mean_free_path_along_best_axis_1e-16_ohm_m2": 13.1, "resistivity_times_mean_free_path_along_worst_axis_1e-16_ohm_m2": 14.4, "spin_polarisation_of_current_percent": -14}, "structure": {"cell": {"a": 3.147, "c": 6.172}, "sites": [["Sc", "1a", 0, 0, 0], ["Mn", "1b", 0, 0, 0.5], ["Rh", "2h", 0.5, 0.5, 0.2583]], "relaxed_in": "r²SCAN", "starting_structure": "a calculated one from the Alexandria database"}, "ground_state": {"method": "r²SCAN", "program": "dft", "energy_above_hull_meV_per_atom": 43, "magnetic_order": "ferromagnetic", "kind_of_order_is_decided_in_this_method": false}, "notes_on_the_results": {"notes": ["The plasma frequency is 4.97 eV in the ab plane and 4.85 along c, with a root mean square of 4.93.", "The resistivity times λ is 13.1 × 10⁻¹⁶ Ω m² in the ab plane and 14.4 along c, with a harmonic mean of 13.5.", "The mean plasma frequency is 3.24 eV for the majority spin and 3.72 eV for the minority spin, which add in squares. In these sums the two spins have 0.19 and 0.17 states per eV and atom, with root-mean-square velocities of 5.73 and 6.98 × 10⁵ m/s. With one relaxation time, the current's spin polarisation is 14%, in favour of the minority spin.", "The remaining notes are on the crystal's structure and ground state.", "The crystal lies 43 meV per atom above another structure of this formula, one from OQMD in space group P4/mmm too but with its atoms arranged differently.", "The magnetic order is undecided, since the lowest states are too close to rank with confidence."]}, "run_times": {"this_property": ["r²SCAN single point with band energies, 3 runs (4 atoms, 3,456 k-points, spin-polarised): from 9 s (bands at 126 k-points) to 19 s (bands at 320 k-points) on 16 vCPUs (Intel Xeon), summing to 40 s.", "BoltzTraP2, band interpolation and Boltzmann transport, 2 runs (4 atoms, 10 bands): 14 s (126 irreducible k-points) and 18 s (312 irreducible k-points) on 4 vCPUs (Intel Xeon).", "Together these used 13 vCPU-minutes."]}}